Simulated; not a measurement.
{"formula": "Sc5Mo2", "space_group": "I4/mmm", "property": "magnetic ground state among collinear orders", "method": {"name": "r²SCAN", "program": "dft", "known_error": "On metals with no moment on V to Ni or in an f shell in our tests, it told rightly whether a magnet has a net moment or is an antiferromagnet in 4 of 7, gave moments to 7 of 18 that have no magnetic order, and made weak magnets' moments several times too large. Its competing phases and elements may have used any of our builds. Put on one zero, their energies agreed within 0.13 meV per atom in nine of ten, but about one magnetic run in fifty ended in another state."}, "notes": ["The moments are spins alone, and a site's is that within a sphere whose radius is about 0.4 of its atom's shortest bond.", "A label such as Sc1 counts that element's sites, in the structure's order.", "r²SCAN can give a metal moments that are too large, or that the real one lacks, and can choose the wrong order."], "caution": "Some of these results are doubtful; see the notes after them.", "structure": {"cell": {"a": 3.235, "c": 29.313}, "sites": [["Sc", "2a", 0, 0, 0], ["Sc", "4e", 0, 0, 0.1659], ["Sc", "4e", 0, 0, 0.4207], ["Mo", "4e", 0, 0, 0.2735]], "relaxed_in": "r²SCAN", "starting_structure": "a calculated one from the Alexandria database"}, "values": {"magnetic_order": "antiferromagnetic", "kind_of_order_is_decided_in_this_method": false, "net_moment_μB_per_formula_unit": 0.0, "site_moments_μB": {"Sc1": [0.6, -0.6], "Sc2": [0.06, -0.06], "Sc3": [0.54, -0.54]}, "list_of_orders": [{"order": "parallel spins", "energy_meV_per_magnetic_atom": 0}, {"order": "the ground state's order (spins opposed in none of the Sc1–Sc1 pairs at 3.23 Å, none of the Sc3–Sc3 pairs at 3.23 Å, none at 4.65 Å and all at 10.27 Å)", "energy_meV_per_magnetic_atom": 0.2}, {"order": "spins opposed in none of the Sc3–Sc3 pairs at 3.23 Å, all at 4.65 Å and all at 10.27 Å (0.5 μB on only 2/3 of the Sc)", "energy_meV_per_magnetic_atom": 7.0}]}, "ground_state": {"method": "r²SCAN", "program": "dft", "energy_above_hull_meV_per_atom": 50}, "notes_on_the_results": {"notes": ["By their coarse meshes of k-points, the list's energies can be several meV off.", "The magnetic order is undecided, since the lowest states are too close to rank with confidence. One of them has a net moment of 2.5 μB per formula unit, and the values are for another. Spins are parallel out to 10.23 Å, and opposed in half of the Sc3–Sc3 pairs at 10.26 Å and in none at 10.76 Å. The spins form (001) layers 2.3 to 10.0 Å apart, three up and three down.", "This is the lowest state found from 11 collinear starts. The list's distances and energies, per magnetic atom, are from rougher runs with fewer k-points, on the structure relaxed from parallel spins. With the full k-points, and relaxed only where that promised a gain, this state lies 0.9 meV per magnetic atom below parallel spins. Relaxing this order promised next to no gain, so its structure is the one to which the parallel start relaxed. The list leaves out further states, from +16.1 up. The atoms that count as magnetic here are 3/5 of the Sc."]}}